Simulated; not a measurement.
{"formula": "In3AlAs4", "space_group": "P-43m", "property": "point defect", "of": {"defect": "interstitial In"}, "method": {"name": "r²SCAN+rVV10 supercell at one k-point, searched from several starting structures in PBEsol, corrected for its size, and set against HSE06's band edges, with the energies of the states that are stable or nearly so from a larger supercell of 96 atoms", "program": "VASP 6.6.1, with our DFT code for the band edges and the permittivity, and pydefect 0.10.1 for the correction", "known_error": "This sort of defect wasn't checked systematically, but donors' levels deeper than 0.1 eV were 0.4 eV from measured ones on average, and anion vacancies' 0.6 eV; formation energies were 0.5 eV off for Schottky and Frenkel pairs, nearly all in halides, and a like calculation of neutral oxygen vacancies was 0.8 eV off; those tests had no larger supercell."}, "notes": ["Charges from +3 to −1 were calculated, in a supercell of 48 atoms whose images lie 10.3 Å apart. There, at one mean-value k-point, away from Γ, VASP relaxed 21 defect structures with PBEsol, and then, with r²SCAN+rVV10, the best at each charge that the defect held. A relaxation stops, often at its first step in the second functional, once it is predicted to gain under 4 meV more in the first or 8 meV in the second, and that gain is counted. One that runs out of steps may have up to 50 meV left. The size correction (after Kumagai and Oba) uses a static permittivity of 13.6."], "caution": "Some of these results are doubtful; see the notes after them.", "structure": {"cell": {"a": 5.972}, "sites": [["In", "3c", 0, 0.5, 0.5], ["Al", "1a", 0, 0, 0], ["As", "4e", 0.2391, 0.2391, 0.2391]], "relaxed_in": "r²SCAN+rVV10", "starting_structure": "an ordered model of a disordered alloy, made by putting other elements into a structure from the Materials Project or the Crystallography Open Database and relaxing it with the learned potential PET-OMat"}, "values": {"host_band_gap_eV": 1.03, "stable_charges": [3, 1, 0], "further_charges_may_be_stable": true, "transition_levels": [{"charges": "+3/+1", "above_valence_band_eV": 0.43, "below_conduction_band_eV": 0.6}, {"charges": "+1/0", "above_valence_band_eV": 1.03, "below_conduction_band_eV": 0.01, "kind": "shallow donor"}], "formation_energy_with_fermi_level_at_valence_band_top_eV": {"+3": 1.06, "+2": 1.5, "+1": 1.92, "0": 2.95}, "formation_energy_with_fermi_level_in_mid_gap_eV": 2.44, "growth_for_these_energies": {"favours_the_defect": "most", "chemical_potentials_from_elements_at_0_K_eV": {"In": 0.0}, "in_equilibrium_with": ["the phases into which the crystal would decompose, in its place", "elemental In"]}, "opposite_growth": {"chemical_potentials_from_elements_at_0_K_eV": {"In": -0.72}, "in_equilibrium_with": ["the phases into which the crystal would decompose, in its place", "elemental As", "solid InAlAs₂ from Alexandria"], "adds_to_formation_energy_eV": 0.72}, "capture_of_a_carrier": {"charge_before": 3, "captures": "electron", "zero_phonon_line_eV": 0.59, "relaxation_energy_eV": 0.16, "mean_phonon_energy_meV": null, "huang_rhys_factor": null, "classical_barrier_to_nonradiative_capture_eV": null, "emission_peak_if_radiative_eV": 0.43, "emission_width_at_300_K_eV": 0.22}}, "ground_state": {"method": "r²SCAN+rVV10", "program": "our DFT code", "energy_above_hull_meV_per_atom": 8, "magnetic_order": "none"}, "notes_on_the_results": {"notes": ["Aligned by the mean electrostatic potential, HSE06's valence-band top lies 0.16 eV below r²SCAN+rVV10's, and its conduction-band bottom 0.13 eV above r²SCAN+rVV10's, whose gap is 0.74 eV with the supercell's settings. Unless it is said below, a deep level stays put while those edges move, so its depth changes by that edge's shift.", "With r²SCAN+rVV10, VASP also relaxed the states that are stable or nearly so in a larger supercell, of 96 atoms whose images lie 14.6 Å apart, and corrected them likewise. That changed their energies by −0.09 eV at +3, −0.07 eV at +2 and −0.02 eV at +1. The results include those changes, while the structures, the relaxation that follows a capture and any other state's energy are the first cell's. Counting from the valence-band top, the first cell alone gave (+3/+1) at 0.40 eV; (+1/0) shallow, under 0.01 eV from the conduction-band bottom by a hydrogen-like model.", "The level (+3/+1) takes more than one electron at once, but there the charge +2 lies 0.01 eV higher, so near that a negative U isn't shown. The level (+1/0) is shallow: no deeper state of its electron was found by a search that began in PBEsol, and a hydrogen-like model with a calculated band mass of 0.076 free-electron masses binds it by under 0.01 eV.", "At a charge of +3, it has 4 As at 2.63 Å, 2 Al at 3.13 Å and 4 In at 3.17 Å. At a charge of +1, it has 4 As at 2.85 Å and 6 In at 3.07 to 3.12 Å.", "These energies put the crystal 8 meV per atom above its competing phases of other formulas, which is within the functional's error, so it is taken as level with them, which narrows the chemical potentials' range or fixes them.", "At a charge of +3 the defect can capture an electron from the conduction-band bottom, which frees 0.59 eV. The atoms then rearrange, by 45.1 amu^½ Å in mass-weighted distance, and give 0.16 eV to phonons, so the emission peaks at 0.43 eV. An atom moves by 1.5 Å or more, so that distance is too long if a like site lies nearer. By the forces that set off that motion, the phonons' mean energy is 20 meV, and so the Huang–Rhys factor is 7.9. That makes the band 0.13 eV wide at half its height in the cold, and 0.22 eV at 300 K. The two states' parabolas cross 0.30 eV up, which is the classical barrier to capture without light. Any error in HSE06's gap passes into these energies. This capture is at the level (+3/+2), 0.44 eV above the valence-band top and 0.59 eV below the conduction-band bottom. That isn't among the levels above, since the state at a charge of +2 misses being stable by 0.01 eV where it comes nearest. In that state, with one unpaired electron and 35% of the atoms' spin on one In, it has 4 As at 2.77 Å and 6 In at 3.13 to 3.15 Å. One pair of parabolas doesn't describe so long a move, so the phonons' energy, the Huang–Rhys factor and the barrier can't be trusted. In our tests in GaN, this method's emission peaks were 0.15 to 0.9 eV too low.", "With the Fermi level at the valence-band top, the formation energy is 5.09 eV at a charge of −1. By these runs that charge is never stable, and in a larger cell the defect may not keep it.", "The size correction reaches 1.7 eV in the first supercell, so the energy at a charge of +3 is less sure. Each charge's spin was chosen in PBEsol, at a k-point that splits degenerate levels, so a higher one may be the true one. Only its likeliest places were calculated, so a lower one may have been missed. Only the nearest neighbours are listed, so longer bonds may be left out.", "The remaining notes are on the crystal's structure and ground state.", "At its size, the gap in r²SCAN+rVV10 is typically 20 to 40% too narrow, by our tests, and can be under half the real one."]}, "run_times": {"this_property": ["Our DFT code, r²SCAN single point, 2 runs (8 atoms): 5 s (54 k-points) and 7 s (256 k-points) on 4 vCPUs (AMD EPYC).", "Our DFT code, r²SCAN single point with band energies, 3 runs (8 atoms): from 3 s (5×5×5 k-mesh, bands at 4 k-points) to 12 s (108 k-points, bands at 51 k-points) on 4 vCPUs (AMD EPYC), summing to 20 s.", "Our DFT code, HSE06 single point (8 atoms, 5×5×5 k-mesh): 27 s on 16 vCPUs (AMD EPYC).", "Our DFT code, r²SCAN DFPT Γ-point phonons, permittivity and Born charges with their ground state (8 atoms, 256 k-points, 256-point k-mesh for the density and further k-points of its own for the field's response): 51 s on 16 vCPUs (AMD EPYC).", "pydefect, finite-size charge corrections, 27 runs: 2 to 3 s each on 4 vCPUs (AMD EPYC), summing to 56 s.", "Its runs, timed or not, include those on the perfect crystal, and any on an element, but not those behind its hull of competing phases."]}}